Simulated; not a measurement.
{"formula": "La5Zn2Ge", "space_group": "I4/mcm", "property": "electric field gradients and quadrupole couplings", "method": {"name": "r²SCAN", "program": "dft", "known_error": "These runs use the DFT code's usual PAW data, as the ground state did."}, "notes": ["The gradients are for atoms at rest. Vzz is the tensor's principal value of largest size. A coupling is the size of eQVzz/h, for the isotope's tabulated quadrupole moment Q (Stone, IAEA, INDC(NDS)-0833, 2021). A site's number counts its element's sites in the structure's order.", "The gradients are those of the magnetic state, whose order, uneven filling of the orbitals or slight distortion can give a site a gradient or an asymmetry that the structure's symmetry forbids. Where it makes a site's atoms differ, the largest is given. An NQR line leaves out the hyperfine field of that order, which would split it."], "caution": "Some of these results are doubtful; see the notes after them.", "structure": {"cell": {"a": 7.856, "c": 15.262}, "sites": [["La", "4c", 0, 0, 0], ["La", "16l", 0.1702, 0.6702, 0.1531], ["Zn", "8h", 0.3841, 0.8841, 0], ["Ge", "4a", 0, 0, 0.25]], "relaxed_in": "r²SCAN", "starting_structure": "a calculated one from the Alexandria database"}, "values": {"sites": {"La1": {"Vzz_1e21_V_per_m2": 8.55, "asymmetry": 0.0, "Vzz_axis": "along c", "isotope": "139La", "quadrupole_coupling_size_MHz": 42.6, "highest_NQR_line_MHz": 9.13}, "La2": {"Vzz_1e21_V_per_m2": -5.43, "asymmetry": 0.88, "Vzz_axis": "at right angles to c", "isotope": "139La", "quadrupole_coupling_size_MHz": 27.0, "highest_NQR_line_MHz": 5.31}, "Zn": {"Vzz_1e21_V_per_m2": 2.51, "asymmetry": 0.68, "isotope": "67Zn", "quadrupole_coupling_size_MHz": 7.4, "highest_NQR_line_MHz": 2.06}, "Ge": {"Vzz_1e21_V_per_m2": 4.5, "asymmetry": 0.0, "isotope": "73Ge", "quadrupole_coupling_size_MHz": 21.3, "highest_NQR_line_MHz": 3.55}}}, "ground_state": {"method": "r²SCAN", "program": "dft", "energy_above_hull_meV_per_atom": 42, "magnetic_order": "ferrimagnetic", "kind_of_order_is_decided_in_this_method": false}, "notes_on_the_results": {"notes": ["At Zn and Ge, a coarser mesh of k-points may change the gradient by up to a quarter, or by 0.04 × 10²¹ V/m² where it is small.", "Where the asymmetry is near 1, Vzz's sign and axis say little.", "The remaining notes are on the crystal's structure and ground state.", "The magnetic order is undecided, since the lowest states are too close to rank with confidence. DFT often gives a metal weak moments that the real one lacks, so this one's may not be real."]}, "run_times": {"this_property": ["r²SCAN single point with electric field gradients (16 atoms, 432 k-points, spin-polarised): 6.8 min on 16 vCPUs (Intel Xeon).", "r²SCAN single point with electric field gradients on a coarser k-mesh as a check (16 atoms, 200 k-points, spin-polarised): 5.5 min on 4 vCPUs (Intel Xeon).", "Together these used 2.2 vCPU-hours."]}}